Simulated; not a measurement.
{"formula": "MnFe14Co", "space_group": "Cmmm", "property": "relaxed structure and formation energy", "method": {"name": "r²SCAN", "program": "dft", "known_error": "On magnetic metals in our tests, it missed measured formation enthalpies by 0.08 eV per atom and volumes by 2% on average. Its competing phases and elements may have used one too. Put on one zero, their energies agreed within 0.13 meV per atom in nine of ten, but about one magnetic run in fifty ended in another state."}, "notes": ["A learned potential took the relaxation's first steps, and DFT finished it. No distortion of lower symmetry was looked for, except any that an order of spins or orbitals brings, so the crystal may be unstable against one.", "The hull is built from a list of measured and predicted phases of these elements, in the same method. Most of those were relaxed by a learned potential and then loosely by DFT, which in a few left the potential's cell as it was.", "In our tests the cohesive energies of 22 transition metals missed by 0.4 eV per atom on average, and a compound carries its elements' errors in proportion.", "The states at the Fermi level are averaged over about 0.1 eV.", "A label such as Fe1 counts that element's sites, in the structure's order.", "The formation energy is relative to antiferromagnetic δ-Mn (lower in r²SCAN than its usual form), ferromagnetic bcc Fe and ferromagnetic fcc Co (lower in r²SCAN than its usual form).", "Our list of phases has no other structure of this formula, so none was compared.", "r²SCAN puts the magnetic metals Cr, Fe and Co too low in energy beside many of their compounds, so one that has been made can seem unstable, most of all where that element is among its competing phases. In our tests, the formation energies of CoSb, Co₂P, Zr₂Co, HfCo₂, FeGe, FeSi and Cr₃Si lay about 0.1 to 0.2 eV per atom above measured ones, but those of Pt's alloys with Cr or Fe (CrPt₃, FePt, FePt₃ and Fe₃Pt) lay about as far below.", "r²SCAN can give a metal moments that are too large, or that the real one lacks, and can choose the wrong order."], "structure": {"cell": {"a": 5.767, "b": 8.129, "c": 8.106}, "sites": [["Mn", "2a", 0, 0, 0], ["Fe", "2c", 0.5, 0, 0.5], ["Fe", "2d", 0, 0, 0.5], ["Fe", "4e", 0.25, 0.25, 0], ["Fe", "4f", 0.25, 0.25, 0.5], ["Fe", "8n", 0, 0.2443, 0.2492], ["Fe", "8o", 0.2581, 0, 0.2517], ["Co", "2b", 0.5, 0, 0]], "relaxed_in": "r²SCAN", "before_relaxation": {"source": "a calculated one from the Alexandria database", "space_group": "Cmmm", "cell": {"a": 5.664, "b": 8.009, "c": 8.019}, "sites": [["Mn", "2a", 0, 0, 0], ["Fe", "2c", 0.5, 0, 0.5], ["Fe", "2d", 0, 0, 0.5], ["Fe", "4e", 0.25, 0.25, 0], ["Fe", "4f", 0.25, 0.25, 0.5], ["Fe", "8n", 0, 0.2494, 0.2501], ["Fe", "8o", 0.2492, 0, 0.2481], ["Co", "2b", 0.5, 0, 0]]}}, "values": {"formation_energy_eV_per_atom": 0.003, "energy_above_hull_meV_per_atom": 41, "cohesive_energy_eV_per_atom": 4.58, "band_gap_eV": 0.0, "states_at_fermi_level_per_eV_per_atom": 0.6, "unenhanced_sommerfeld_coefficient_mJ_per_K2_per_mol_of_atoms": 1.41, "density_g_per_cm3": 7.83, "volume_Å3_per_atom": 11.88, "magnetic_order": "ferromagnetic", "kind_of_order_is_decided_in_this_method": true, "net_moment_μB_per_formula_unit": 42.63, "dimensions_of_bonding": 3, "is_polar": false, "nearest_neighbours_Å": {"Fe–Fe": 2.45, "Fe–Co": 2.47, "Mn–Fe": 2.49}, "neighbours": {"Mn": "12 Fe (4 at 2.49, 4 at 2.53 and 4 at 2.83 Å) and 2 Co at 2.88 Å", "Fe1, Fe2 and Fe4": "14 Fe (8 at 2.45 to 2.50 and 6 at 2.84 to 2.91 Å)", "Fe3": "10 Fe (4 at 2.48 and 6 at 2.88 Å), 2 Mn at 2.49 Å and 2 Co at 2.49 Å", "Fe5": "12 Fe (8 at 2.48 to 2.50 and 4 at 2.84 to 2.91 Å), 1 Mn at 2.83 Å and 1 Co at 2.90 Å", "Fe6": "11 Fe at 2.45 to 2.88 Å, 1 Co at 2.47 Å and 1 Mn at 2.53 Å", "Co": "12 Fe (4 at 2.47, 4 at 2.49 and 4 at 2.90 Å) and 2 Mn at 2.88 Å"}, "lowest_mixture_of_other_formulas": [{"formula": "Fe", "share_of_atoms": 0.75}, {"formula": "Fe4Co", "space_group": "I4/mmm", "share_of_atoms": 0.156, "formation_energy_eV_per_atom": -0.109, "structure_is_from": "Alexandria"}, {"formula": "Mn2Co", "space_group": "I4/mmm", "share_of_atoms": 0.094, "formation_energy_eV_per_atom": -0.227, "structure_is_from": "our own calculations"}], "energy_above_that_mixture_meV_per_atom": 41}, "notes_on_the_results": {"notes": ["The relaxed crystal is itself among the listed phases, one from Alexandria."]}, "run_times": {"relaxation_and_ground_state": ["The learned potential PET-OMat, first guess at the structure, which DFT may not use (16 atoms): 8 s on 4 vCPUs (Intel Xeon).", "r²SCAN single point (16 atoms, 48 k-points, spin-polarised): 22 s on 4 vCPUs (AMD EPYC).", "r²SCAN single point, 31 runs (spin-polarised): from 11 s (16 atoms, 256 k-points, light settings) to 1.7 min (16 atoms, 1,152 k-points) on 16 vCPUs (AMD EPYC), summing to 12 min.", "r²SCAN relaxation, 5 runs (16 atoms, spin-polarised): from 34 s (240 k-points, 5 steps) to 77 s (240 k-points, 10 steps) on 16 vCPUs (AMD EPYC), summing to 4.5 min.", "r²SCAN single point, 18 runs (16 atoms, 256 k-points, spin-polarised, light settings): 33 s to 17 min each on 16 vCPUs (AMD EPYC), summing to 1.9 h.", "r²SCAN single point with band energies (16 atoms, 1,024 k-points, bands at 193 k-points, spin-polarised): 95 s on 16 vCPUs (AMD EPYC).", "Together these used 35 vCPU-hours."]}}